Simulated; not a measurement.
{"formula": "Y2PdIn8", "space_group": "P4/mmm", "property": "electric field gradients and quadrupole couplings", "method": {"name": "r²SCAN", "program": "dft", "known_error": "In our tests on 74 crystals, 83 quadrupole couplings of various elements lay typically 10% from the measured ones, and within 25% four times in five, though small ones can be far off."}, "notes": ["The gradients are for atoms at rest. Vzz is the tensor's principal value of largest size. A coupling is the size of eQVzz/h, for the isotope's tabulated quadrupole moment Q (Stone, IAEA, INDC(NDS)-0833, 2021). A site's number counts its element's sites in the structure's order.", "Spin–orbit coupling is left out, which can move the gradients at and beside In. In our tests it moved some heavy elements' by next to nothing, and Bi's in Bi₂Se₃ by over half."], "caution": "Some of these results are doubtful; see the notes after them.", "structure": {"cell": {"a": 4.663, "c": 12.032}, "sites": [["Y", "2g", 0, 0, 0.3122], ["Pd", "1a", 0, 0, 0], ["In", "2e", 0, 0.5, 0.5], ["In", "2h", 0.5, 0.5, 0.3082], ["In", "4i", 0, 0.5, 0.1258]], "relaxed_in": "r²SCAN", "starting_structure": "a calculated one from the Open Quantum Materials Database"}, "values": {"sites": {"Y": {"Vzz_1e21_V_per_m2": -0.34, "asymmetry": 0.0}, "Pd": {"Vzz_1e21_V_per_m2": null}, "In1": {"Vzz_1e21_V_per_m2": 12.9, "asymmetry": 0.16, "Vzz_axis": "at right angles to c", "isotope": "115In", "quadrupole_coupling_size_MHz": 241, "highest_NQR_line_MHz": 40.2}, "In2": {"Vzz_1e21_V_per_m2": 9.35, "asymmetry": 0.0, "Vzz_axis": "along c", "isotope": "115In", "quadrupole_coupling_size_MHz": 175, "highest_NQR_line_MHz": 29.1}, "In3": {"Vzz_1e21_V_per_m2": 15.3, "asymmetry": 0.32, "Vzz_axis": "at right angles to c", "isotope": "115In", "quadrupole_coupling_size_MHz": 285, "highest_NQR_line_MHz": 47.1}}}, "ground_state": {"method": "r²SCAN", "program": "dft", "energy_above_hull_meV_per_atom": 2, "magnetic_order": "none"}, "notes_on_the_results": {"notes": ["In 10²¹ V/m², Vzz comes out as −0.49 (asymmetry 0.00) at Pd. That isn't given as a value, since it changes much with the k-points.", "By Löwdin's projections, In1's p orbital along the axis of Vzz holds 0.54 electrons, and the two across it 0.73 each on average; In2's p orbital along the axis of Vzz holds 0.60 electrons, and the two across it 0.73 each on average; In3's p orbital along the axis of Vzz holds 0.53 electrons, and the two across it 0.74 each on average. These counts move charge from anions to cations, so they compare only between sites with like neighbours, and to about 0.03 electron. In our tests such counts followed large changes of a gradient, but not always those of about 10%.", "At Y, a coarser mesh of k-points may change the gradient by up to a quarter, or by 0.04 × 10²¹ V/m² where it is small."]}, "run_times": {"this_property": ["r²SCAN single point with electric field gradients (11 atoms, 726 k-points): 10 s on 16 vCPUs (AMD EPYC).", "r²SCAN single point with electric field gradients (11 atoms, 324 k-points): 21 s on 4 vCPUs (AMD EPYC).", "r²SCAN single point (11 atoms, 324 k-points): 32 s on 4 vCPUs (AMD EPYC).", "Together these used 6.2 vCPU-minutes."]}}